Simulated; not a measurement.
{"film": "amorphous SiO₂", "guest": "Hf", "method": "Plane-wave PAW DFT in our DFT code, at Γ, in fixed periodic cells with one added atom of the guest. Many starts were proposed by a learned potential, and r²SCAN found every structure here, with a cutoff of 330 eV, coarse grids and a held total spin. Energies are single points at those structures, with a free spin and the program's search for lower electronic states, in r²SCAN, r²SCAN+rVV10 and PBEsol at 570 eV, and in HSE06 and DD-PBE0 at 510 eV. (The cutoffs are smooth, and the program's warnings quote their upper ends, 10% higher.) Another method may prefer another site, spin or path than r²SCAN's. DD-PBE0 is PBE0 with 1/ε∞ of exact exchange, here 0.47. A full shell with a wide gap was tested for a magnetic state only in r²SCAN. There is no spin–orbit coupling, and no thermal or zero-point term. A cell's highest filled and lowest empty Kohn–Sham levels are given where they lie at the guest, shifted for its images, which can put them outside the gap.", "cells": "The film is modelled by 6 periodic cells, with no surface, which were chosen from 12 for a low energy, a wide gap and few dangling bonds. First the learned potential PET-MAD-S 1.6 quenched them from the melt at a median rate of about 80 K/ps, with springs to keep hot anions from pairing. r²SCAN, in an earlier build of our DFT code, then aged each by keeping whichever of over 100 local disturbances lowered it, and r²SCAN+rVV10 relaxed it to zero stress. This record uses 4 of them.", "check_against_measurements": "We found no measured energy of solution or charge level to check these against. Ten ions' bonds in silica, two silicate glasses and As₂Se₃ were a mean of 3.7% from those in X-ray absorption, and mostly too long, which missed our mark of 3%. The measured ions have compensating charges nearby, which these lack, and six are in a glass of another composition.", "known_errors": "Cells scatter by a median 0.14 eV, and in 10 trials another seed's first search moved the stablest energy by a mean of 0.15 eV (each about 6% of a typical one), and at worst by 0.65 eV. In cells four times as large, 9 energies at charge +1 moved by a mean of 0.02 eV (about 1%), 16 at +2 by 0.10 eV (2%), and 10 at higher charges by 0.25 eV (5%), and at worst by 0.53 eV. About a tenth of charged sites have a potential that is centred away from the guest, and can be further off. VASP's r²SCAN, at the same structures, differed from 21 energies of solution by a mean of 0.04 eV (1.5%). A search twice as hard found a site over 0.1 eV lower for 16 of 81 charges, and ended that much higher for 3. Real films have rarer and deeper sites, and other defects, than a few small cells do, and their density may differ.", "film_alone": {"atoms_in_a_cell": {"O": 72, "Si": 36}, "density_g_per_cm3": 2.24, "r²SCAN_permittivity_at_Γ_as_a_median_of_three_cells": {"static": 3.82, "optical": 2.14}, "gap_at_Γ_eV": {"r²SCAN": 6.39, "r²SCAN+rVV10": 6.27, "PBEsol": 5.66, "HSE06": 7.5, "DD-PBE0": 10.58}}, "definitions": "An energy of solution is that of moving one atom from its own crystal (hcp Hf, relaxed in each semilocal method on a dense mesh), or from the vacuum, to the lowest site found in a cell. Any electrons go to or from the middle of that method's gap. A real contact sets another Fermi level, and each eV higher adds the charge × 1 eV, so a negative energy needn't mean that the metal dissolves. A charge is the whole cell's, and needn't be the guest's oxidation state. Its images are corrected by Kumagai and Oba's scheme. Charges from 0 to +3 were tried. A learned potential relaxed over 100 starts in a cell, in its voids and its bonds, and at each charge r²SCAN relaxed the lowest few and some others. In cell 2 r²SCAN also started from low sites found there for Ti. The guest replaces no atom, so a slow reaction with the film could end lower. A charge has values only if r²SCAN leaves no loose electron, hole or spin in the film in at least half of the cells, though the film's own bonds may take up or give a pair of electrons. A level under 0 or over the gap lies in a band. Two of the film's atoms count as bonded up to 0.33 Å over their covalent radii's sum, unless both are Si, Ge, B or P and they share two or more N, O or C neighbours. A bond is listed as broken or made only if their distance also changes by over 0.5 Å, and a metal's contacts with metals, Si or Ge aren't listed.", "stablest_charge_at_mid-gap": {"r²SCAN": "+1", "r²SCAN+rVV10": "+1", "PBEsol": "+1", "HSE06": "+2", "DD-PBE0": "+2"}, "its_mean_energy_of_solution_eV": {"from_its_crystal": {"r²SCAN": 0.98, "r²SCAN+rVV10": 0.84, "PBEsol": 1.19}, "from_the_free_atom": {"r²SCAN": -5.38, "r²SCAN+rVV10": -5.84, "PBEsol": -5.87, "HSE06": -5.39, "DD-PBE0": -5.85}}, "references'_moments_μB": {"the_free_atom": 2.0}, "mean_charge_levels_over_the_valence_edge_eV": {"r²SCAN": {"+3/+2": 0.31, "+2/+1": 2.94, "+1/0": 3.57}, "r²SCAN+rVV10": {"+3/+2": 0.34, "+2/+1": 2.92, "+1/0": 3.56}, "PBEsol": {"+3/+2": -0.14, "+2/+1": 2.77, "+1/0": 3.1}, "HSE06": {"+3/+2": 1.02, "+2/+1": 3.92, "+1/0": 4.37}, "DD-PBE0": {"+3/+2": 3.05, "+2/+1": 5.74, "+1/0": 6.37}}, "methods_agree_on": {"the_stablest_charge": false, "the_sign_from_its_crystal": true, "the_sign_from_the_free_atom": true}, "by_charge": {"0": {"mean_from_its_crystal_eV": {"r²SCAN": 1.36, "r²SCAN+rVV10": 1.27, "PBEsol": 1.46}, "mean_from_the_free_atom_eV": {"r²SCAN": -5.0, "r²SCAN+rVV10": -5.41, "PBEsol": -5.6, "HSE06": -4.6, "DD-PBE0": -4.31}, "r²SCAN_lowest_sites": {"cell 1": {"from_its_crystal_eV": 1.68, "film's_bonds_changed": {"broken": {"Si–O": 3}}, "neighbours_Å": "O 1.92, O 1.95, O 1.97, O 2.22, Si 2.78", "guest's_Bader_charge_e": 2.53, "cell's_moment_μB": 0, "highest_filled_level": {"over_the_film's_valence_edge_eV": 2.65, "share_on_the_guest": 0.16}, "lowest_empty_level": {"over_the_film's_valence_edge_eV": 6.15, "share_on_the_guest": 0.34}, "atoms_within_3.6_Å_of_the_guest_xyz": "O 0.04 0.89 1.70; O -0.33 -1.92 0.04; O -1.62 0.40 -1.04; O 1.07 1.74 -0.87; Si 2.69 -0.68 -0.13; Si 2.27 2.12 0.49; Si 0.10 -2.93 -1.14; Si -3.16 -0.01 -0.83; O 0.81 -2.18 -2.39; O 0.55 0.79 -3.24; O 3.28 0.87 0.13; Si 1.33 1.97 -2.49; O -2.00 -1.51 2.47; Si 0.00 1.41 3.23; O -3.39 -1.09 0.34"}, "cell 2": {"from_its_crystal_eV": 0.98, "film's_bonds_changed": {"broken": {"Si–O": 4}, "made": {"Si–O": 1, "Si–Si": 1}}, "neighbours_Å": "O 1.90, O 1.92, O 1.95, O 2.08, O 2.37", "guest's_Bader_charge_e": 2.7, "cell's_moment_μB": 0, "highest_filled_level": {"over_the_film's_valence_edge_eV": 3.64, "share_on_the_guest": 0.0}, "atoms_within_3.6_Å_of_the_guest_xyz": "O 1.19 0.23 1.46; O -1.00 -1.61 0.30; O 1.10 -0.18 -1.60; O -1.75 1.13 0.10; O 0.30 2.31 -0.45; Si -1.30 2.66 -0.21; Si 0.65 -0.33 -3.14; Si 1.45 0.60 3.00; Si -1.95 -2.82 -0.16; O 2.89 1.90 0.16; Si 1.81 2.98 -0.31; Si -3.21 0.75 1.33"}, "cell 3": {"from_its_crystal_eV": 1.34, "film's_bonds_changed": {"broken": {"Si–O": 4}}, "neighbours_Å": "O 1.93, O 1.93, O 1.94, O 1.96", "guest's_Bader_charge_e": 2.7, "cell's_moment_μB": 0, "atoms_within_3.6_Å_of_the_guest_xyz": "O -0.68 0.04 -1.80; O 1.79 -0.70 -0.16; O -1.02 -1.23 1.11; O 0.03 1.89 0.52; Si 1.41 2.71 0.55; O 2.41 1.99 -0.50; Si -2.09 -0.40 -2.44; Si 2.56 -2.11 -0.03; O -3.02 -0.87 -1.19; O 0.80 0.76 3.19; Si -1.69 -1.85 2.43"}, "cell 4": {"from_its_crystal_eV": 1.44, "film's_bonds_changed": {"broken": {"Si–O": 3}}, "neighbours_Å": "O 1.94, O 1.94, O 1.98, O 2.59, Si 2.84", "guest's_Bader_charge_e": 2.29, "cell's_moment_μB": 0.0, "guest's_Hirshfeld_moment_μB": 0.04, "highest_filled_level": {"over_the_film's_valence_edge_eV": 3.84, "share_on_the_guest": 0.27}, "lowest_empty_level": {"over_the_film's_valence_edge_eV": 5.34, "share_on_the_guest": 0.18}, "atoms_within_3.6_Å_of_the_guest_xyz": "O 1.37 -1.37 -0.05; O -1.11 -0.10 -1.59; O 0.95 1.59 0.69; O -1.82 1.40 1.21; Si -1.61 -2.01 1.20; Si 2.02 -2.63 0.70; Si 2.21 2.55 0.47; Si -1.98 -0.72 -2.79; Si -3.21 0.46 1.32; O -2.88 -1.05 1.75"}}}, "+1": {"mean_from_its_crystal_eV": {"r²SCAN": 0.98, "r²SCAN+rVV10": 0.84, "PBEsol": 1.19}, "mean_from_the_free_atom_eV": {"r²SCAN": -5.38, "r²SCAN+rVV10": -5.84, "PBEsol": -5.87, "HSE06": -5.21, "DD-PBE0": -5.39}, "r²SCAN_lowest_sites": {"cell 1": {"from_its_crystal_eV": 1.45, "charge_correction_in_that_eV": 0.45, "film's_bonds_changed": {"broken": {"Si–O": 2}}, "neighbours_Å": "O 1.90, O 1.95, O 2.06, O 2.17, O 2.30, O 2.56", "guest's_Bader_charge_e": 2.71, "cell's_moment_μB": 1.0, "guest's_Hirshfeld_moment_μB": 0.04, "highest_filled_level": {"over_the_film's_valence_edge_eV": 3.38, "share_on_the_guest": 0.01}, "lowest_empty_level": {"over_the_film's_valence_edge_eV": 5.09, "share_on_the_guest": 0.39}, "atoms_within_3.6_Å_of_the_guest_xyz": "O -1.00 -1.11 -1.17; O 1.84 -0.20 -0.60; O -0.76 1.81 -0.59; O -1.54 0.53 1.44; O -0.15 -1.41 1.81; O 1.68 1.52 1.19; Si 2.81 0.90 0.06; Si -1.72 -0.89 2.23; Si -2.50 1.74 0.46; O 1.22 -3.05 0.43; Si -2.00 -1.65 -2.34; Si -0.59 3.01 -1.74; Si 0.52 -2.96 1.88"}, "cell 2": {"from_its_crystal_eV": 0.57, "charge_correction_in_that_eV": 0.45, "film's_bonds_changed": {"broken": {"Si–O": 4}, "made": {"Si–O": 1, "Si–Si": 1}}, "neighbours_Å": "O 1.89, O 1.92, O 1.94, O 2.18, O 2.32", "guest's_Bader_charge_e": 2.71, "cell's_moment_μB": 1.0, "guest's_Hirshfeld_moment_μB": 0.01, "highest_filled_level": {"over_the_film's_valence_edge_eV": 1.57, "share_on_the_guest": 0.0}, "lowest_empty_level": {"over_the_film's_valence_edge_eV": 3.74, "share_on_the_guest": 0.01}, "atoms_within_3.6_Å_of_the_guest_xyz": "O 1.17 0.19 1.47; O -1.11 -1.55 0.29; O 1.07 -0.18 -1.60; O -1.80 1.18 0.32; O 0.24 2.27 -0.40; Si -1.32 2.71 -0.13; Si 0.63 -0.32 -3.15; Si 1.45 0.59 3.00; O 2.84 1.87 0.17; Si -1.97 -2.82 -0.17; Si 1.77 2.96 -0.30"}, "cell 3": {"from_its_crystal_eV": 0.84, "charge_correction_in_that_eV": 0.44, "film's_bonds_changed": {"broken": {"Si–O": 2}}, "neighbours_Å": "O 1.91, O 1.92, O 2.30, O 2.33, Si 2.67", "guest's_Bader_charge_e": 2.3, "cell's_moment_μB": 1.0, "guest's_Hirshfeld_moment_μB": 0.3, "highest_filled_level": {"over_the_film's_valence_edge_eV": 2.47, "share_on_the_guest": 0.27}, "lowest_empty_level": {"over_the_film's_valence_edge_eV": 4.04, "share_on_the_guest": 0.33}, "atoms_within_3.6_Å_of_the_guest_xyz": "O 1.82 -0.51 -0.27; O -0.77 -1.32 1.16; O -0.60 0.63 -2.13; O 0.10 2.27 -0.52; Si 0.26 1.57 2.14; O -2.73 -0.55 -1.27; Si -0.41 2.31 -2.07; Si -1.95 -0.20 -2.66; Si 2.77 -1.83 -0.15; Si 1.44 3.04 0.15; Si -1.51 -1.84 2.51; O 1.30 2.79 1.73; O 2.68 2.31 -0.53"}, "cell 4": {"from_its_crystal_eV": 1.07, "charge_correction_in_that_eV": 0.43, "film's_bonds_changed": {"broken": {"Si–O": 2}, "made": {"Si–Si": 1}}, "neighbours_Å": "O 1.90, O 1.96, O 2.31, O 2.40, O 2.47, O 2.76", "guest's_Bader_charge_e": 2.17, "cell's_moment_μB": 1.0, "guest's_Hirshfeld_moment_μB": 0.77, "highest_filled_level": {"over_the_film's_valence_edge_eV": 3.14, "share_on_the_guest": 0.68}, "lowest_empty_level": {"over_the_film's_valence_edge_eV": 5.15, "share_on_the_guest": 0.35}, "atoms_within_3.6_Å_of_the_guest_xyz": "O 0.55 1.63 -0.80; O -0.63 -0.50 -1.79; O -1.07 -1.97 0.56; O -0.46 1.54 1.78; O 0.44 -0.98 2.22; O -2.55 0.88 0.56; Si -0.39 -2.40 1.99; Si -2.11 -1.00 -2.24; Si -2.04 2.03 1.60; Si 1.30 2.23 -2.07; Si -2.03 -2.64 -0.68; O 2.00 2.33 1.54; Si 0.86 2.11 2.62"}}}, "+2": {"mean_from_its_crystal_eV": {"r²SCAN": 1.24, "r²SCAN+rVV10": 1.06, "PBEsol": 1.25}, "mean_from_the_free_atom_eV": {"r²SCAN": -5.13, "r²SCAN+rVV10": -5.62, "PBEsol": -5.81, "HSE06": -5.39, "DD-PBE0": -5.85}, "r²SCAN_lowest_sites": {"cell 1": {"from_its_crystal_eV": 1.27, "charge_correction_in_that_eV": 1.65, "film's_bonds_changed": {"broken": {"Si–O": 2}}, "neighbours_Å": "O 1.88, O 1.92, O 2.17, O 2.22, O 2.23, O 2.56", "guest's_Bader_charge_e": 2.71, "cell's_moment_μB": 0, "highest_filled_level": {"over_the_film's_valence_edge_eV": -0.79, "share_on_the_guest": 0.01}, "lowest_empty_level": {"over_the_film's_valence_edge_eV": 4.1, "share_on_the_guest": 0.61}, "atoms_within_3.6_Å_of_the_guest_xyz": "O -1.08 -0.95 -1.22; O 1.83 -0.12 -0.60; O -0.71 2.01 -0.41; O -1.55 0.66 1.43; O -0.22 -1.29 1.80; O 1.61 1.57 1.23; Si 2.77 0.99 0.10; Si -1.78 -0.76 2.26; Si -1.92 2.27 0.90; O 1.13 -2.91 0.45; Si 0.45 -2.86 1.91; Si -2.07 -1.59 -2.37"}, "cell 2": {"from_its_crystal_eV": 1.19, "charge_correction_in_that_eV": 1.67, "film's_bonds_changed": {"broken": {"Si–O": 2}, "made": {"Si–O": 1}}, "neighbours_Å": "O 1.86, O 1.89, O 2.22, O 2.41, Si 2.94", "guest's_Bader_charge_e": 2.54, "cell's_moment_μB": 0, "highest_filled_level": {"over_the_film's_valence_edge_eV": -1.04, "share_on_the_guest": 0.18}, "lowest_empty_level": {"over_the_film's_valence_edge_eV": 2.97, "share_on_the_guest": 0.6}, "atoms_within_3.6_Å_of_the_guest_xyz": "O 1.69 -0.60 0.49; O -0.73 -1.31 -1.15; O 0.40 2.18 -0.13; O 0.62 0.87 -2.16; Si -1.20 -0.97 2.50; Si 0.61 2.47 -1.78; Si -2.27 -1.67 -1.53; O -3.12 -0.85 -0.40; Si 3.06 0.00 1.16; Si 0.41 3.36 1.10; O -0.93 2.93 1.83"}, "cell 3": {"from_its_crystal_eV": 1.5, "charge_correction_in_that_eV": 1.78, "film's_bonds_changed": {"broken": {"Si–O": 2}}, "neighbours_Å": "O 1.87, O 1.89, O 2.20, O 2.21, O 2.32", "guest's_Bader_charge_e": 2.71, "cell's_moment_μB": 0, "highest_filled_level": {"over_the_film's_valence_edge_eV": -1.19, "share_on_the_guest": 0.01}, "lowest_empty_level": {"over_the_film's_valence_edge_eV": 3.04, "share_on_the_guest": 0.17}, "atoms_within_3.6_Å_of_the_guest_xyz": "O 1.66 -0.68 -0.53; O -1.08 -1.43 0.59; O 0.44 0.57 2.08; O -0.08 2.10 -0.69; O -0.80 0.35 -2.15; Si -0.62 2.04 -2.28; Si 1.35 2.94 -0.34; Si -1.84 -2.06 1.91; Si 2.58 -2.05 -0.62; O 1.55 2.76 1.25; O 2.46 2.11 -1.11; Si -0.19 -0.12 3.56; O -1.39 -1.07 3.13; Si 1.64 1.87 2.59"}, "cell 4": {"from_its_crystal_eV": 0.99, "charge_correction_in_that_eV": 1.69, "film's_bonds_changed": {"broken": {"Si–O": 2}, "made": {"Si–Si": 1}}, "neighbours_Å": "O 1.88, O 1.94, O 2.17, O 2.21, O 2.29, O 2.38", "guest's_Bader_charge_e": 2.72, "cell's_moment_μB": 0, "lowest_empty_level": {"over_the_film's_valence_edge_eV": 3.41, "share_on_the_guest": 0.59}, "atoms_within_3.6_Å_of_the_guest_xyz": "O 1.25 1.14 -0.82; O -0.54 -0.40 -1.82; O -1.99 0.82 0.30; O -0.64 -2.09 0.35; O -0.12 1.58 1.66; O 0.79 -1.04 1.99; Si -1.71 2.02 1.49; Si 0.02 -2.52 1.82; Si -1.86 -1.17 -2.40; Si 1.76 1.97 -2.12; Si -1.63 -2.85 -0.87; Si 1.26 2.07 2.50; Si -3.31 0.94 -0.84; O 2.37 2.28 1.39"}}}, "+3": {"mean_from_its_crystal_eV": {"r²SCAN": 4.12, "r²SCAN+rVV10": 3.86, "PBEsol": 4.22}, "mean_from_the_free_atom_eV": {"r²SCAN": -2.24, "r²SCAN+rVV10": -2.83, "PBEsol": -2.84, "HSE06": -2.66, "DD-PBE0": -3.61}, "r²SCAN_lowest_sites": {"cell 1": {"from_its_crystal_eV": 4.33, "charge_correction_in_that_eV": 3.73, "film's_bonds_changed": {"broken": {"Si–O": 1}}, "neighbours_Å": "O 1.85, O 2.11, O 2.15, O 2.18, O 2.25, O 2.32", "guest's_Bader_charge_e": 2.7, "cell's_moment_μB": 1.0, "guest's_Hirshfeld_moment_μB": 0.01, "highest_filled_level": {"over_the_film's_valence_edge_eV": -1.85, "share_on_the_guest": 0.01}, "lowest_empty_level": {"over_the_film's_valence_edge_eV": 0.9, "share_on_the_guest": 0.02}, "atoms_within_3.6_Å_of_the_guest_xyz": "O -1.27 0.34 -1.30; O 1.08 -1.49 -1.04; O -1.42 -1.16 1.13; O 0.59 2.06 0.41; O -0.17 0.56 2.18; O 2.25 0.47 -0.29; Si 2.00 2.15 -0.56; Si -0.92 -0.84 2.74; Si 0.54 2.08 2.11; Si 2.71 -0.90 -1.09; O 1.47 2.17 -2.06; Si -2.90 0.19 -1.65; Si -2.82 -1.97 0.51; O 0.21 -1.91 2.98; Si 0.62 -2.70 -2.22; O -3.36 -1.01 -0.65"}, "cell 2": {"from_its_crystal_eV": 3.89, "charge_correction_in_that_eV": 3.44, "film's_bonds_changed": {"broken": {"Si–O": 2}, "made": {"Si–O": 2}}, "neighbours_Å": "O 1.88, O 2.15, O 2.16, O 2.23, O 2.37, O 2.99", "guest's_Bader_charge_e": 2.19, "cell's_moment_μB": 1.0, "guest's_Hirshfeld_moment_μB": 0.74, "highest_filled_level": {"over_the_film's_valence_edge_eV": 1.05, "share_on_the_guest": 0.66}, "lowest_empty_level": {"over_the_film's_valence_edge_eV": 2.83, "share_on_the_guest": 0.54}, "atoms_within_3.6_Å_of_the_guest_xyz": "O 0.26 0.90 -1.63; O -0.80 1.65 1.11; O 0.74 -2.03 0.13; O 2.23 -0.11 0.10; O -1.48 -1.39 1.21; Si -0.74 -2.76 0.53; Si 2.40 -1.76 0.22; O 1.71 2.26 0.95; Si 0.29 2.96 0.94; Si 2.91 1.41 0.26; Si 0.69 0.79 -3.20; Si -2.27 1.99 1.77; O 1.77 -0.09 3.07; O -1.39 -3.20 -0.85"}, "cell 3": {"from_its_crystal_eV": 4.58, "charge_correction_in_that_eV": 3.79, "film's_bonds_changed": {"broken": {"Si–O": 1}}, "neighbours_Å": "O 1.85, O 2.16, O 2.19, O 2.19, O 2.22, O 2.22", "guest's_Bader_charge_e": 2.7, "cell's_moment_μB": 1.0, "guest's_Hirshfeld_moment_μB": 0.01, "highest_filled_level": {"over_the_film's_valence_edge_eV": -1.78, "share_on_the_guest": 0.0}, "lowest_empty_level": {"over_the_film's_valence_edge_eV": 1.04, "share_on_the_guest": 0.01}, "atoms_within_3.6_Å_of_the_guest_xyz": "O 0.48 -1.62 -0.74; O 1.72 0.84 -0.99; O -0.41 0.03 2.15; O -0.52 1.29 -1.69; O -2.15 0.09 0.52; O 1.79 0.22 1.29; Si 1.04 1.58 -2.33; Si -2.05 0.41 2.17; Si 2.81 1.06 0.26; Si 1.14 0.03 2.88; O -2.70 -0.08 -1.82; Si 1.80 -2.36 -1.48; Si -2.09 1.30 -2.41; Si -3.45 -0.43 -0.44"}, "cell 4": {"from_its_crystal_eV": 3.69, "charge_correction_in_that_eV": 3.73, "film's_bonds_changed": {"broken": {"Si–O": 1}}, "neighbours_Å": "O 1.87, O 2.13, O 2.14, O 2.19, O 2.22, O 2.26", "guest's_Bader_charge_e": 2.75, "cell's_moment_μB": 1.0, "guest's_Hirshfeld_moment_μB": 0.01, "highest_filled_level": {"over_the_film's_valence_edge_eV": -1.0, "share_on_the_guest": 0.0}, "lowest_empty_level": {"over_the_film's_valence_edge_eV": 1.6, "share_on_the_guest": 0.39}, "atoms_within_3.6_Å_of_the_guest_xyz": "O 0.91 1.03 -1.27; O -1.88 0.99 0.07; O -0.86 -1.05 -1.66; O 0.01 1.65 1.44; O 0.92 -0.94 1.79; O -0.58 -2.14 0.42; Si -1.56 2.22 1.24; Si -1.35 -2.52 -1.00; Si 0.23 -2.49 1.82; Si 1.45 2.22 2.18; Si -1.50 -0.34 -3.11; Si 1.68 2.01 -2.37; Si -3.19 1.20 -1.08"}}}}, "run_times": ["the guest's starting places, by geometry alone, 4 runs: 7 to 14 s each on 4 vCPUs (AMD EPYC 9755).", "relaxations with a learned potential, and not DFT, 32 runs (109 atoms): 6 to 28 s each on one shared H100.", "relaxations at each charge, in r²SCAN at the searches' cutoff, in our DFT code, 4 runs (109 atoms): 138 to 152 s each on one H100.", "single points in r²SCAN, then r²SCAN+rVV10, then PBEsol, with the search for lower states, in our DFT code, 20 runs (108 to 109 atoms): 39 to 701 s each on 8 vCPUs (AMD EPYC, AMD EPYC 9755).", "single points in HSE06, then DD-PBE0, with the search for lower states, in our DFT code, 4 runs (108 atoms): 13 to 14 s each on one H200.", "relaxations of the film with the guest taken out, in r²SCAN at the searches' cutoff, in our DFT code, 5 runs (108 atoms): 303 to 784 s each on 4 vCPUs (AMD EPYC 9755).", "single points in HSE06, then DD-PBE0, with the search for lower states, in our DFT code, 16 runs (109 atoms): 22 to 69 s each on one H100.", "relaxations at each charge, in r²SCAN at the searches' cutoff, in our DFT code, 5 runs (109 atoms): 80 to 899 s each on 4 vCPUs (AMD EPYC 9755).", "single points in r²SCAN, with the search for lower states, in our DFT code (108 atoms): 693 s on 8 vCPUs (AMD EPYC 9755).", "the free atom in r²SCAN, in our DFT code (1 atoms): 132 s on 8 vCPUs (AMD EPYC).", "the free atom in r²SCAN+rVV10, in our DFT code (1 atoms): 177 s on 8 vCPUs (AMD EPYC).", "the free atom in PBEsol, in our DFT code (1 atoms): 54 s on 8 vCPUs (AMD EPYC).", "the free atom in HSE06, in our DFT code (1 atoms): 108 s on 8 vCPUs (AMD EPYC).", "the free atom in DD-PBE0, in our DFT code (1 atoms): 242 s on 8 vCPUs (AMD EPYC 9755).", "the guest's own crystal, relaxed in r²SCAN, in our DFT code (2 atoms): 23 s on 8 vCPUs (AMD EPYC).", "the guest's own crystal, relaxed in r²SCAN+rVV10, in our DFT code (2 atoms): 26 s on 8 vCPUs (AMD EPYC).", "the guest's own crystal, relaxed in PBEsol, in our DFT code (2 atoms): 13 s on 8 vCPUs (AMD EPYC)."]}